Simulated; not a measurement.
{"formula": "Rb3OF", "space_group": "C2/c", "property": "relaxed structure and formation energy", "method": {"name": "r²SCAN+rVV10", "program": "dft"}, "notes": ["The hull is built from a list of measured and predicted phases of these elements, in the same method. Most of those were relaxed by a learned potential and then loosely by DFT, which in a few left the potential's cell as it was.", "A label such as Rb1 counts that element's sites, in the structure's order.", "The formation energy is relative to bcc Rb, O₂ molecules and F₂ molecules.", "Our list of phases has no other structure of this formula, so none was compared."], "caution": "Some of these results are doubtful; see the notes after them.", "values": {"formation_energy_eV_per_atom": -1.766, "energy_above_hull_meV_per_atom": 74, "cohesive_energy_eV_per_atom": 3.01, "band_gap_eV": 0.64, "gap_is_direct": true, "least_direct_gap_eV": 0.64, "density_g_per_cm3": 3.4, "volume_Å3_per_atom": 28.45, "magnetic_order": "none", "dimensions_of_bonding": 3, "is_polar": false, "nearest_neighbours_Å": {"Rb–O": 2.64, "Rb–F": 2.7}, "neighbours": {"Rb1": "3 F (1 at 2.76, 1 at 2.97 and 1 at 3.00 Å) and 2 O at 2.80 and 2.86 Å [RbF₃O₂ square pyramid]", "Rb2": "2 F at 2.70 and 2.76 Å and 2 O at 2.73 and 2.78 Å [RbF₂O₂, with angles of 96 to 156°]", "Rb3": "2 O at 2.64 and 2.67 Å and 1 F at 2.85 Å [RbO₂F, flat, with angles of 97, 101 and 162°]", "O": "6 Rb at 2.64 to 2.86 Å", "F1": "6 Rb (2 at 2.70, 2 at 2.85 and 2 at 2.97 Å)", "F2": "6 Rb (4 at 2.76 and 2 at 3.00 Å)"}, "shortest_distances_of_other_pairs_Å": {"Rb–Rb": 3.6}, "lowest_mixture_of_other_formulas": [{"formula": "Rb2O", "space_group": "Fm-3m", "share_of_atoms": 0.6, "formation_energy_eV_per_atom": -1.123, "structure_is_from": "the Materials Project"}, {"formula": "RbF", "space_group": "Fm-3m", "share_of_atoms": 0.4, "formation_energy_eV_per_atom": -2.916, "structure_is_from": "the Materials Project"}], "energy_above_that_mixture_meV_per_atom": 74}, "structure": {"cell": {"a": 13.136, "b": 12.153, "c": 7.19, "beta": 97.46}, "sites": [["Rb", "8f", 0.1232, 0.0666, 0.1286], ["Rb", "8f", 0.1258, 0.2331, 0.5761], ["Rb", "8f", 0.1415, 0.4227, 0.1947], ["O", "8f", 0.2428, 0.4202, 0.5358], ["F", "4e", 0, 0.2522, 0.25], ["F", "4e", 0, 0.9049, 0.25]], "relaxed_in": "r²SCAN+rVV10", "before_relaxation": {"source": "a calculated one from the Alexandria database", "space_group": "C2/c", "cell": {"a": 13.592, "b": 12.402, "c": 7.428, "beta": 96.54}, "sites": [["Rb", "8f", 0.1248, 0.0653, 0.1333], ["Rb", "8f", 0.1249, 0.2346, 0.5685], ["Rb", "8f", 0.1447, 0.4312, 0.207], ["O", "8f", 0.2465, 0.4204, 0.535], ["F", "4e", 0, 0.2623, 0.25], ["F", "4e", 0, 0.9034, 0.25]]}}, "notes_on_the_results": {"notes": ["DFT reaches this structure both by itself and after a learned potential has taken the relaxation's first steps. No distortion of lower symmetry was looked for, except any that an order of spins or orbitals brings, so the crystal may be unstable against one.", "With a gap as narrow as this crystal's, r²SCAN+rVV10 can put the wrong valley lowest, as it does in Ge.", "The relaxed crystal is itself among the listed phases, one from Alexandria.", "No moments survive from a start with parallel spins.", "The band gap is direct, at Γ.", "At its size, the gap in r²SCAN+rVV10 is typically 20 to 40% too narrow, by our tests, and can be under half the real one."], "on_the_method": {"known_error": "On compounds with a large volume per atom in our tests, it missed measured formation enthalpies by 0.06 eV per atom and volumes by 1.7% on average. Its competing phases and elements may have used any of our builds. Put on one zero, their energies agreed within 0.13 meV per atom in nine of ten, but about one magnetic run in fifty ended in another state."}}, "run_times": {"relaxation_and_ground_state": ["The learned potential PET-MAD, first guess at the structure, which DFT may not use (20 atoms): 16 s on 4 vCPUs (Intel Xeon).", "r²SCAN+rVV10 single point, 3 runs (20 atoms): from 6 s (16 k-points, spin-polarised) to 33 s (24 k-points, spin-polarised) on 16 vCPUs, summing to 50 s.", "r²SCAN+rVV10 relaxation, 2 runs (20 atoms): 6 s (16 k-points, 5 steps) and 15 s (36 k-points, 6 steps) on 16 vCPUs.", "r²SCAN+rVV10 single point with band energies, 2 runs (20 atoms, 48 k-points): 15 s (bands at 21 k-points) and 54 s (bands at 87 k-points) on 16 vCPUs (Intel Xeon).", "Together these used 38 vCPU-minutes."]}}